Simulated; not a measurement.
{"formula": "Ag4Au7Ga", "space_group": "P-1", "property": "plasma frequency and Fermi velocity", "method": {"name": "r²SCAN", "program": "The DFT code and BoltzTraP2 26.3.1", "known_error": "In our tests on 28 metals, its plasma frequencies missed the measured ones by 13% in the median and were mostly too high, most of all in the magnets Fe and FeSn, at 1.7 and 2.6 times the measured."}, "notes": ["BoltzTraP2 interpolated the bands from 10804 irreducible k-points. The sums over the Fermi surface are at 300 K, without spin–orbit coupling. The plasma frequency is Drude's, unscreened. All electrons are taken to have one mean free path λ, which isn't calculated. Correlations that make electrons heavier are left out."], "structure": {"cell": {"a": 4.862, "b": 5.097, "c": 9.257, "alpha": 77.38, "beta": 86.98, "gamma": 82.38}, "sites": [["Ag", "2i", 0.1449, 0.0629, 0.6927], ["Ag", "2i", 0.402, 0.6903, 0.2283], ["Au", "1a", 0, 0, 0], ["Au", "2i", 0.2269, 0.6131, 0.5384], ["Au", "2i", 0.3099, 0.1626, 0.3841], ["Au", "2i", 0.4717, 0.2342, 0.0844], ["Ga", "1c", 0, 0.5, 0]], "relaxed_in": "r²SCAN", "starting_structure": "a calculated one from the Alexandria database"}, "values": {"plasma_frequency_eV": 5.93, "rms_fermi_velocity_1e5_m_per_s": 10.0, "resistivity_times_mean_free_path_1e-16_ohm_m2": 14.5, "lowest_plasma_frequency_eV": 4.91, "highest_plasma_frequency_eV": 6.66, "resistivity_times_mean_free_path_along_best_axis_1e-16_ohm_m2": 12.0, "resistivity_times_mean_free_path_along_worst_axis_1e-16_ohm_m2": 19.8}, "ground_state": {"method": "r²SCAN", "program": "dft", "energy_above_hull_meV_per_atom": 73, "magnetic_order": "none"}, "notes_on_the_results": {"notes": ["The plasma frequency is 6.66 eV at 5° from a, 6.07 at 16° from b and 4.91 at 16° from the normal to the ab plane, with a root mean square of 5.93. On their own k-mesh, these sums have 0.25 states per eV and atom at the Fermi level.", "The resistivity times λ is 12.0 × 10⁻¹⁶ Ω m² at 5° from the normal to the bc plane, 13.7 at 15° from b and 19.8 at 16° from the normal to the ab plane, with a harmonic mean of 14.5."]}, "run_times": {"this_property": ["r²SCAN single point with band energies, 30 runs (12 atoms, 224 k-points): from 19 s to 82 s (both of those: bands at 676 k-points) on 16 vCPUs, summing to 22 min.", "BoltzTraP2, band interpolation and Boltzmann transport, 3 runs (12 atoms, 8 bands): from 9 s (170 irreducible k-points) to 14 s (1,352 irreducible k-points) on 4 vCPUs (AMD EPYC), summing to 34 s.", "BoltzTraP2, band interpolation and Boltzmann transport, 2 runs (12 atoms, 8 bands): 37 s (3,742 irreducible k-points) and 4.7 min (10,804 irreducible k-points) on 32 vCPUs (AMD EPYC).", "Together these used 8.9 vCPU-hours."]}}